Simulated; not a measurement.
{"formula": "KBaB5O9", "space_group": "P2_1/c", "property": "relaxed structure and ground state", "method": {"name": "vdW-DF2", "program": "VASP 6.6.1", "in_general": "The crystal is relaxed with density functional theory in VASP, a plane-wave PAW code, using vdW-DF2, a nonlocal van der Waals functional, with spin. DFT starts from a learned potential's guess (PET-MAD or PET-OMat) where that lies near the starting structure, and from the starting structure too where the guess goes far. A few collinear magnetic orders are tried wherever a moment survives, and the relaxation keeps the starting symmetry unless such an order lowers it. All this is at 0 K, for perfectly ordered crystals, without zero-point energy, spin–orbit coupling or a Hubbard U. VASP gives the energies, forces and stresses, and our own optimiser moves the atoms and the cell, with the stress corrected for the finite cutoff."}, "values": {"volume_Å3_per_atom": 12.95, "density_g_per_cm3": 3.0, "formation_energy_eV_per_atom": -2.77, "band_gap_eV": 4.69, "least_direct_gap_eV": 4.71, "magnetic_order": "none"}, "structure": {"cell": {"a": 6.801, "b": 14.737, "c": 8.554, "beta": 104.84}, "sites": [["K", "4e", 0.0364, 0.0852, 0.3409], ["Ba", "4e", 0.4082, 0.7288, 0.4395], ["B", "4e", 0.0464, 0.152, 0.8666], ["B", "4e", 0.0859, 0.2435, 0.6238], ["B", "4e", 0.2971, 0.5606, 0.7229], ["B", "4e", 0.3301, 0.1135, 0.7342], ["B", "4e", 0.4199, 0.5484, 0.174], ["O", "4e", 0.0114, 0.1845, 0.0231], ["O", "4e", 0.0138, 0.7288, 0.756], ["O", "4e", 0.0927, 0.5733, 0.689], ["O", "4e", 0.2449, 0.1883, 0.6086], ["O", "4e", 0.2586, 0.1273, 0.8788], ["O", "4e", 0.2821, 0.0245, 0.6555], ["O", "4e", 0.3617, 0.6351, 0.1458], ["O", "4e", 0.3699, 0.0266, 0.2688], ["O", "4e", 0.4374, 0.6294, 0.72]], "relaxed_in": "vdW-DF2", "starting_structure": "a measured one from the Crystallography Open Database", "before_relaxation": {"space_group": "P2_1/c", "cell": {"a": 6.668, "b": 14.511, "c": 8.419, "beta": 105.09}, "sites": [["K", "4e", 0.0321, 0.0855, 0.3367], ["Ba", "4e", 0.4094, 0.7298, 0.4426], ["B", "4e", 0.044, 0.1542, 0.8642], ["B", "4e", 0.084, 0.2439, 0.6209], ["B", "4e", 0.295, 0.5611, 0.7278], ["B", "4e", 0.335, 0.1143, 0.7321], ["B", "4e", 0.42, 0.5474, 0.1748], ["O", "4e", 0.0111, 0.1848, 0.0195], ["O", "4e", 0.0153, 0.7304, 0.7581], ["O", "4e", 0.0897, 0.5746, 0.6933], ["O", "4e", 0.2464, 0.1877, 0.6057], ["O", "4e", 0.2609, 0.1304, 0.878], ["O", "4e", 0.2828, 0.0259, 0.6571], ["O", "4e", 0.362, 0.6354, 0.1487], ["O", "4e", 0.3672, 0.0254, 0.271], ["O", "4e", 0.4356, 0.6317, 0.7207]]}}, "measured": ["Measured at an unlisted temperature: a = 6.668 Å, b = 14.511 Å, c = 8.419 Å and β = 105.09° (Mutailipu et al., Inorganic Chemistry, 2016; COD 4348978). The relaxed volume is 5.4% larger. In the measured cell, the relaxed fractional coordinates put every atom within 0.05 Å of its measured place."], "notes_on_the_results": {"notes": ["Relaxed KBaB₅O₉: space group P2_1/c, 64 atoms in the primitive cell, 12.95 Å³ per atom, 3.00 g/cm³", "Neighbours: K has 8 O at 2.64 to 3.05 Å. Ba has 8 O at 2.74 to 3.02 Å [distorted BaO₈ hexagonal bipyramid]. B1 and B4 have 4 O at 1.46 to 1.55 Å. B2, B3 and B5 have 3 O at 1.34 to 1.42 Å. O1, O2 and O4 have 2 B at 1.38 to 1.54 Å (121 to 133° apart), 1 Ba at 2.78 to 3.02 Å and 1 K at 2.81 to 3.05 Å. O3 and O8 have 2 B at 1.36 to 1.50 Å (124 to 135° apart) and 1 K at 2.64 to 2.75 Å. O5 has 2 B at 1.46 and 1.47 Å (121° apart) and 1 Ba at 2.83 Å. O6 has 2 B at 1.41 and 1.47 Å (124° apart) and 2 K at 2.71 and 2.92 Å. O7 has 1 B at 1.34 Å, 2 Ba at 2.74 and 2.81 Å and 1 K at 2.84 Å. O9 has 2 B at 1.40 and 1.55 Å (123° apart) and 2 Ba at 2.77 and 2.85 Å. The shortest K–B distance is 3.11 Å, Ba–B 3.29 Å, K–K 3.83 Å and K–Ba 3.96 Å.", "Formation energy: −2.770 eV per atom, from bcc K (space group Im-3m), bcc Ba (space group Im-3m), α-rhombohedral B (space group R-3m) and O₂ molecules.", "Magnetism: no moments survive from a start with parallel spins.", "Band gap (vdW-DF2): 4.69 eV, indirect, from a point near k = (0.28, 0, 0.15) to Γ. The least direct gap is 4.71 eV, at Γ. Here k is in the reciprocal axes of the conventional cell."]}, "run_times": {"this_calculation": ["The learned potential PET-MAD, first guess at the structure, which DFT may not use (64 atoms): 30 s on 4 vCPUs (AMD EPYC).", "VASP, vdW-DF2 single point, 2 runs (64 atoms): 4.0 min (6 k-points, spin-polarised, light settings) and 12 min (24 k-points) on 32 vCPUs (AMD EPYC).", "The learned potential PET-OMat, finite-difference Hessian to precondition DFT's relaxation (64 atoms): 32 s on 4 vCPUs (AMD EPYC).", "VASP, vdW-DF2 relaxation (64 atoms, 6 k-points, 6 steps): 27 min on 32 vCPUs (Intel Xeon).", "VASP, vdW-DF2 single point with band energies (64 atoms, 12 k-points, bands at 62 k-points): 22 min on 32 vCPUs (Intel Xeon).", "Together these used 35 vCPU-hours."]}}